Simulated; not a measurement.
{"formula": "LiSr2InGe2", "space_group": "Pnma", "property": "Bader charges", "method": {"name": "r²SCAN, with Bader's analysis of the density", "program": "our DFT code", "known_error": "In our tests on over 100 crystals, our DFT code's and VASP's mean charges of an element differed by 0.01 e in the median, and by about 0.3 e at most, in perchlorates, where our DFT code's match a calculation with all the electrons."}, "notes": ["Sites are numbered by element in the order of the structure's list, and are given only where an element's atoms differ by 0.05 e or more.", "A Bader charge is not an oxidation state: in a salt it's usually smaller, and in an alloy it also counts how the atoms share the space.", "Our own script averages the atoms' charges, and gives any maximum of the density on a bond between two like atoms of a non-metal or metalloid to those atoms.", "Electrons between the atoms, as in an electride, count as an atom's unless the density has a maximum there."], "caution": "The crystal's structure or ground state is in some doubt; see the notes after the results.", "values": {"mean_charges_e": {"Li": 0.86, "Sr": 1.32, "In": -0.12, "Ge": -1.69}, "charges_of_unlike_sites_e": {"Ge1": -1.75, "Ge2": -1.63}, "mean_basin_volumes_Å3": {"Li": 4.2, "Sr": 20.4, "In": 28.6, "Ge": 39.0}}, "structure": {"cell": {"a": 7.513, "b": 4.618, "c": 17.476}, "sites": [["Li", "4c", 0.0159, 0.25, 0.0669], ["Sr", "4c", 0.1561, 0.25, 0.5606], ["Sr", "4c", 0.4983, 0.25, 0.7218], ["In", "4c", 0.1688, 0.25, 0.3459], ["Ge", "4c", 0.2232, 0.25, 0.9335], ["Ge", "4c", 0.2892, 0.25, 0.1863]], "relaxed_in": "r²SCAN", "starting_structure": "a measured one from the Crystallography Open Database"}, "ground_state": {"method": "r²SCAN", "program": "our DFT code", "energy_above_hull_meV_per_atom": 0, "magnetic_order": "none"}, "notes_on_the_results": {"notes": ["The remaining notes are on the crystal's structure and ground state.", "The ground state's bands, in r²SCAN, touch or overlap only slightly, and that functional can close a real gap."]}, "run_times": {"this_property": ["Our DFT code, r²SCAN single point with Bader charges (24 atoms, 160 k-points): 30 s on 16 vCPUs (AMD EPYC)."]}}